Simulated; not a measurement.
{"formula": "KIn2WF8", "space_group": "C2/m", "property": "altermagnetism and spin splitting", "method": {"name": "r²SCAN+U (U = 3 eV on W)", "program": "dft", "known_error": "Its classing of a given order agreed with a second analysis for all 137 antiferromagnets in our tests, so it is as sure as the calculated order and structure."}, "notes": ["These values belong to the calculated collinear order, which may well not be the real one, and another order would have others.", "The values leave out spin–orbit coupling.", "The remaining notes are on the crystal's structure and ground state.", "The gap in r²SCAN+U may be too narrow, but a U on Mo or W can also open a gap in a crystal that is really a metal.", "The magnetic orders were compared without spin–orbit coupling, which is strong on W, and can change which is lowest.", "r²SCAN+U can choose the wrong magnetic order, or give one to a crystal that really has none."], "caution": "The crystal's structure or ground state is in some doubt; see the notes after the results.", "values": {"is_altermagnet": false, "largest_spin_moment_within_a_sphere_μB": 0.92}, "structure": {"cell": {"a": 7.874, "b": 7.783, "c": 6.857, "beta": 97.63}, "sites": [["K", "2a", 0, 0, 0], ["In", "4i", 0.4874, 0, 0.7317], ["W", "2c", 0, 0, 0.5], ["F", "4g", 0, 0.3397, 0], ["F", "4i", 0.2034, 0, 0.721], ["F", "8j", 0.1065, 0.1747, 0.3531]], "relaxed_in": "r²SCAN+U (U = 3 eV on W)", "starting_structure": "a calculated one from the Alexandria database"}, "ground_state": {"method": "r²SCAN+U", "program": "dft", "energy_above_hull_meV_per_atom": 175, "magnetic_order": "antiferromagnetic", "kind_of_order_is_decided_in_this_method": false}, "notes_on_the_results": {"notes": ["In the calculated order, spins are opposed in all of the W–W pairs at 5.54 Å and in all at 6.86 Å. The real crystal's pattern can be another.", "It isn't an altermagnet, since a translation takes one spin's atoms to the other's, which makes the two spins' bands the same at every k-point. None of the orders that were searched is one.", "The remaining notes are on the crystal's structure and ground state.", "The crystal's relaxation began in space group P-1 with 12 atoms in the primitive cell, and ended within 0.03 Å of the higher symmetry of space group C2/m.", "Started from a learned potential's guess instead, DFT relaxes the crystal into another form, with space group P-1 and 20.39 Å³ per atom, which is 5 meV per atom lower, and which the energy above the hull doesn't count.", "The lowest calculated mixture of competing phases rests on the fitted energy of W, with which that metal's compounds are usually off by 0.1 eV for each of its atoms, and seldom by over 0.3. Alloys and other metal-rich compounds of W are left out in r²SCAN+U, and one of them might lower the mixture."]}}